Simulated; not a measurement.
{"formula": "Ba2CeFe2O6", "space_group": "R-3m", "property": "effective masses", "method": {"name": "r²SCAN+U without spin–orbit coupling or phonons, as the bare bands' conductivity masses, averaged over each edge's carriers at 300 K", "program": "The DFT code and BoltzTraP2 26.3.1"}, "notes": ["A carrier's mass is the harmonic mean over directions.", "The distance to the next band is the least at one k-point, among the states within 0.1 eV of the edge.", "The masses are averaged over magnetic domains.", "The moments are held in their order, which a real crystal may have lost at 300 K. Another order, even of nearly the same energy, can halve or double a heavy mass.", "Values are capped at 50 mₑ. A heavier mass is only rough, and the interpolation's noise can make it far too light.", "These masses can depend strongly on the U, and with the same U two codes differed by a quarter in one of our tests. Real carriers in such a crystal may hop as small polarons, which are left out.", "The remaining notes are on the crystal's structure and ground state.", "In our tests on oxides, the gap in r²SCAN with a U missed measured ones by 0.5 eV on average, and was about as often too wide as too narrow.", "r²SCAN+U can choose the wrong magnetic order, or give one to a crystal that really has none."], "caution": "Some of these results are doubtful; see the notes after them.", "structure": {"cell": {"a": 6.123, "c": 17.393}, "sites": [["Ba", "6c", 0, 0, 0.211], ["Ce", "3a", 0, 0, 0], ["Fe", "6c", 0, 0, 0.4182], ["O", "18h", 0.1575, 0.8425, 0.0868]], "relaxed_in": "r²SCAN+U (U = 1 eV on Ce and 2.5 eV on Fe)", "starting_structure": "a calculated one from the Alexandria database"}, "values": {"electron_mass_mₑ": "over 50", "electron_masses_by_direction_mₑ": {"in the ab plane": "over 50", "along c": "over 50"}, "electron_density_of_states_mass_mₑ": 29, "effective_density_of_conduction_states_at_300_K_per_cm3": 4e+21, "distance_to_the_next_conduction_band_of_its_spin_eV": 0.04, "hole_mass_mₑ": 4.2, "hole_masses_by_direction_mₑ": {"in the ab plane": 7.3, "along c": 2.2}, "hole_density_of_states_mass_mₑ": 3.8, "effective_density_of_valence_states_at_300_K_per_cm3": 1.8e+20, "distance_to_the_next_valence_band_of_its_spin_eV": 0.04}, "ground_state": {"method": "r²SCAN+U", "program": "dft", "energy_above_hull_meV_per_atom": 80, "magnetic_order": "antiferromagnetic"}, "notes_on_the_results": {"notes": ["Electrons: 1400 mₑ in the ab plane and 650 along c, with a harmonic mean of 1000. Their density-of-states mass, with all bands and valleys, is 29.3 mₑ. At the edge's own wavevector, the next band of its spin lies 0.05 eV higher. Among the states within 0.1 eV of the edge, that vertical distance falls to about 0.04 eV.", "The conduction band may be cerium's 4f, which r²SCAN misplaces.", "The magnetic cell is twice as large as the crystal's primitive cell. That folds the bands, so the next band can be the same one, brought from another wavevector.", "The remaining notes are on the crystal's structure and ground state.", "The lowest calculated mixture of competing phases rests on the fitted energy of Fe, with which that metal's compounds are usually off by 0.1 eV for each of its atoms, and seldom by over 0.3. Alloys and other metal-rich compounds of Fe are left out in r²SCAN+U, and one of them might lower the mixture."], "on_the_method": {"known_error": "We have no test on magnets or on bands as narrow as its electrons' and holes', whose masses depend strongly on the functional and the U, and whose real carriers often hop as small polarons."}}, "run_times": {"this_property": ["r²SCAN+U single point with band energies, 5 runs (22 atoms, 108 k-points, spin-polarised): from 31 s (bands at 51 k-points) to 1.8 min (bands at 116 k-points) on 16 vCPUs, summing to 5.8 min.", "BoltzTraP2, band interpolation and Boltzmann transport (22 atoms, 28 bands, 190 irreducible k-points): 10 s on 4 vCPUs (AMD EPYC).", "Together these used 94 vCPU-minutes."]}}